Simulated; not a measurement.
{"formula": "Pr3RuCl3", "space_group": "Pnma", "property": "Bader charges", "method": {"name": "r²SCAN+rVV10, with Bader's analysis of the density", "program": "our DFT code", "known_error": "In our tests on ten compounds of lanthanides with 4f in the core, our DFT code's charge on the lanthanide was 0.03 to 0.08 e higher than VASP's, and no other element's differed by more."}, "notes": ["Sites are numbered by element in the order of the structure's list, and are given only where an element's atoms differ by 0.05 e or more.", "A Bader charge is not an oxidation state: in a salt it's usually smaller, and in an alloy it also counts how the atoms share the space.", "Our own script averages the atoms' charges, and gives any maximum of the density on a bond between two like atoms of a non-metal or metalloid to those atoms.", "Electrons between the atoms, as in an electride, count as an atom's unless the density has a maximum there.", "The remaining notes are on the crystal's structure and ground state.", "Pr is calculated as trivalent, with its 4f electrons held in the core, so their moment and levels are left out. Its PAW file is pslibrary's, regenerated with an added f projector that was set by agreement with VASP.", "Without a U, r²SCAN+rVV10 can turn an insulating oxide or halide with moments into a metal.", "r²SCAN+rVV10 can give a metal moments that are too large, or that the real one lacks, and can choose the wrong order."], "caution": "The crystal's structure or ground state is in some doubt; see the notes after the results.", "structure": {"cell": {"a": 14.256, "b": 4.017, "c": 12.405}, "sites": [["Pr", "4c", 0.0906, 0.25, 0.1608], ["Pr", "4c", 0.0988, 0.25, 0.673], ["Pr", "4c", 0.3526, 0.25, 0.9129], ["Ru", "4c", 0.0145, 0.25, 0.4034], ["Cl", "4c", 0.0482, 0.25, 0.902], ["Cl", "4c", 0.2661, 0.25, 0.28], ["Cl", "4c", 0.283, 0.25, 0.5556]], "relaxed_in": "r²SCAN+rVV10", "starting_structure": "a measured one from the Crystallography Open Database"}, "values": {"mean_charges_e": {"Pr": 1.43, "Ru": -1.8, "Cl": -0.83}, "charges_of_unlike_sites_e": {"Pr1": 1.56, "Pr2": 1.45, "Pr3": 1.29}, "mean_basin_volumes_Å3": {"Pr": 22.7, "Ru": 28.2, "Cl": 27.1}}, "ground_state": {"method": "r²SCAN+rVV10", "program": "our DFT code", "energy_above_hull_meV_per_atom": 0, "magnetic_order_without_4f_moments": "ferromagnetic", "kind_of_order_is_decided_in_this_method": false}, "notes_on_the_results": {"notes": ["The remaining notes are on the crystal's structure and ground state.", "Learned potentials relaxed some other structures of this formula and put them higher, and DFT didn't calculate them, so one may still be lower.", "The magnetic order is undecided, since a rougher run with opposed spins, which are slight within the atomic spheres, ended near or below parallel spins and wasn't followed up."]}, "run_times": {"this_property": ["Our DFT code, r²SCAN+rVV10 single point with Bader charges (28 atoms, 132 k-points, spin-polarised): 2.9 min on 16 vCPUs (AMD EPYC)."]}}